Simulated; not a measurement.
{"formula": "LaPtAl5", "space_group": "P4/mmm", "property": "plasma frequency and Fermi velocity", "method": {"name": "r²SCAN", "program": "The DFT code and BoltzTraP2 26.3.1", "known_error": "In our tests on 28 metals, its plasma frequencies missed the measured ones by 13% in the median and were mostly too high, most of all in the magnets Fe and FeSn, at 1.7 and 2.6 times the measured."}, "notes": ["BoltzTraP2 interpolated the bands from 360 irreducible k-points. The sums over the Fermi surface are at 300 K, without spin–orbit coupling. The plasma frequency is Drude's, unscreened. All electrons are taken to have one mean free path λ, which isn't calculated. Correlations that make electrons heavier are left out."], "structure": {"cell": {"a": 4.386, "c": 7.088}, "sites": [["La", "1a", 0, 0, 0], ["Pt", "1b", 0, 0, 0.5], ["Al", "1c", 0.5, 0.5, 0], ["Al", "4i", 0, 0.5, 0.3069]], "relaxed_in": "r²SCAN", "starting_structure": "a calculated one from the Alexandria database"}, "values": {"plasma_frequency_eV": 5.12, "rms_fermi_velocity_1e5_m_per_s": 7.32, "resistivity_times_mean_free_path_1e-16_ohm_m2": 14.7, "lowest_plasma_frequency_eV": 3.59, "highest_plasma_frequency_eV": 5.73, "resistivity_times_mean_free_path_along_best_axis_1e-16_ohm_m2": 12.2, "resistivity_times_mean_free_path_along_worst_axis_1e-16_ohm_m2": 24.9}, "ground_state": {"method": "r²SCAN", "program": "dft", "energy_above_hull_meV_per_atom": 118, "magnetic_order": "none"}, "notes_on_the_results": {"notes": ["The plasma frequency is 5.73 eV in the ab plane and 3.59 along c, with a root mean square of 5.12. On their own k-mesh, these sums have 0.36 states per eV and atom at the Fermi level.", "The resistivity times λ is 12.2 × 10⁻¹⁶ Ω m² in the ab plane and 24.9 along c, with a harmonic mean of 14.7."]}, "run_times": {"this_property": ["r²SCAN single point with band energies, 2 runs (7 atoms, 384 k-points): 12 s (bands at 65 k-points) and 14 s (bands at 147 k-points) on 4 vCPUs (Intel Xeon).", "r²SCAN single point with band energies, 3 runs (7 atoms, 384 k-points): from 5 s to 17 s (both of those: bands at 320 k-points) on 16 vCPUs, summing to 28 s.", "BoltzTraP2, band interpolation and Boltzmann transport, 3 runs (7 atoms, 5 bands): from 10 s (65 irreducible k-points) to 13 s (360 irreducible k-points) on 4 vCPUs (AMD EPYC), summing to 33 s.", "Together these used 11 vCPU-minutes."]}}